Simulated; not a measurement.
{"material": "amorphous SiO₂/largely crystalline HfO₂ with an oxide layer of 75% Zr and 25% Pm", "family": "dipole layers between amorphous silica and largely crystalline hafnia", "design": {"dopant": "Zr", "codopant": "Pm", "share": 25}, "added_cations_1e14_per_cm2": {"Pm": 1.81, "Zr": 5.44}, "method": "Learned potentials made this structure. NEP89 quenched the two films, and PET-MAD relaxed them, and then, with every mass set to 25 u, melted the middle of the stack at 5000 K, held it at 3200 K for 4.5 ps, cooled it to 1400 K in 9 ps and then to 100 K, and relaxed it. r²SCAN in our DFT code at 500 eV (PAW, Γ point, dipole correction) then relaxed it for up to 12 steps, towards 0.12 eV/Å. Atoms tagged 0 stayed where the potentials put them, and those tagged 2 moved as one body. The undoped stacks' and crystalline oxides' values were calculated beforehand in our DFT code, with the same PAW files. A threshold shift is the vacuum step of a blank, which is the same stack with a layer of HfO₂, less this stack's. The learned potential is poor for open 4f shells, so it melted La in place of Pm, and only the DFT relaxation tells the two apart. There Pm is trivalent, with its 4f electrons held in the core, so their levels are left out of the gap.", "check_against_measurements": "This method missed its check: for six elements, differences between mean shifts were 0.32 V off, where 0.25 was allowed and predicting no change gives 0.44. That supports a large change's direction, and not its size. The other quantities are unchecked. No measured shift was compared for Pm. No measured shift was compared for Zr.", "limits": "There is no silicon channel, gate metal or fixed charge, and the layer was put at the interface by hand. The potentials have no explicit long-range electrostatics. PET-MAD's energies favour large dipoles more than r²SCAN's do, so it probably exaggerates differences between layers. The slab's free faces can set its gap. The melt's height is fixed by an assumed volume for each oxide, which the added thickness mostly repeats.", "note": "This is one small glass. Its step scatters from glass to glass by 0.6 to 1.2 V, depending on the layer, so only the mean of many is a prediction. A state's shares are as our DFT code divides it among the atoms, and another division would give other shares.", "caution": "Some of these results are doubtful; see the notes after them.", "zero_of_the_shifts": "The blank only adds HfO₂ to HfO₂, which should shift nothing, yet its vacuum step lies 0.26 ± 0.05 V from that of the stack with no layer, for an unknown cause. So the zero of these shifts is unsure by about that much, and those from the blank were mostly more negative than the measured ones. This layer's mean shift is negative from the blank and positive from the stack with no layer, so the calculation doesn't show which way it moves a threshold.", "threshold_shift_of_all_cells_V": {"mean": -0.224, "standard_error": 0.069, "cells": 126, "mean_from_the_stack_with_no_layer": 0.037}, "r2SCAN": {"vacuum_step_hafnia_less_silica_eV": -0.836, "slab_gap_eV": 4.187, "highest_filled_state_shares": {"O": 0.94, "Si": 0.0, "Hf": 0.05, "Zr": 0.01, "Pm": 0.0}, "lowest_empty_state_shares": {"O": 0.34, "Si": 0.0, "Hf": 0.12, "Zr": 0.52, "Pm": 0.02}, "threshold_shift_V": -0.772, "largest_force_left_eV_per_angstrom": 0.098, "dopants": {"Pm": {"effective_coordination_number": 5.11, "oxygen_bond_angstrom": 2.343, "share_of_its_oxygens_on_Si": 0.4, "share_of_its_oxygens_on_Hf": 0.5}, "Zr": {"effective_coordination_number": 5.67, "oxygen_bond_angstrom": 2.104, "share_of_its_oxygens_on_Si": 0.3, "share_of_its_oxygens_on_Hf": 0.74}}, "Si_O_Si_bridges": 43, "oxygens_on_one_Si": 10, "O_O_bonds": 0}, "structure_from_the_learned_potentials": {"cell_angstrom": [10.5, 10.5, 29.0], "elements": "O O O Si O Si O Si O O O Si Si O Si O Si O O Si O O O Si Si O O O Si Si O Si O Si O Si O Si O Si O O Si O Si O O O O Si O O O O O O O O O O Si O Si O Si O O O O O Si O Hf Hf O Hf O O O O O O Hf O Hf Hf O Hf O Hf O O O O O Hf Hf Hf O O Hf O Hf O O O O Hf Hf O O O Hf O O O Hf O O Hf O O O Hf O O O O O O Hf O Hf O O O Hf O O Hf O O Hf O O Zr O O Zr Zr Pm O O O Zr O Zr O O O O O Pm O Zr O O", "tags": "11101001101000111110100100000011100101010110010010110101001111001000111022211212212212111122111211121212112121212212112221222121211121221212122111111111111111111111111", "positions_angstrom": [[2.577, 5.819, 9.994], [3.342, 0.627, 12.042], [4.606, 0.136, 9.799], [3.048, 6.274, 8.484], [5.753, 6.026, 9.987], [3.704, 4.766, 6.019], [3.866, 1.414, 7.529], [3.362, 10.227, 10.71], [0.536, 8.937, 12.27], [5.513, 8.206, 5.404], [9.154, 5.466, 12.249], [8.765, 9.824, 6.337], [5.03, 0.634, 8.346], [2.208, 0.648, 5.58], [2.122, 8.471, 12.479], [5.893, 9.81, 12.468], [5.666, 7.347, 9.032], [8.33, 8.652, 11.659], [8.451, 1.55, 9.885], [8.962, 6.721, 6.528], [4.183, 5.657, 12.109], [8.94, 5.704, 7.808], [10.147, 10.12, 5.492], [2.646, 5.651, 11.601], [7.987, 1.631, 8.323], [7.657, 6.452, 5.557], [0.04, 3.918, 8.965], [5.44, 9.821, 7.454], [5.764, 9.775, 5.848], [8.961, 4.293, 8.604], [3.185, 8.699, 11.252], [6.674, 8.708, 11.591], [0.483, 1.505, 8.655], [3.611, 1.467, 5.929], [2.461, 5.691, 5.416], [5.677, 5.897, 11.588], [8.666, 0.412, 7.526], [9.133, 1.791, 11.33], [1.766, 6.825, 7.663], [0.726, 10.451, 9.0], [6.324, 6.992, 7.601], [8.158, 4.421, 9.996], [0.553, 2.948, 15.062], [6.371, 1.542, 8.396], [6.106, 6.777, 5.996], [9.306, 0.419, 12.133], [8.414, 3.063, 7.674], [5.112, 5.533, 5.593], [2.017, 10.469, 9.919], [1.471, 6.856, 6.054], [6.296, 8.518, 9.988], [10.097, 9.674, 9.892], [4.819, 0.511, 5.252], [0.744, 2.158, 13.698], [8.879, 8.308, 6.933], [6.603, 4.71, 12.112], [3.632, 4.993, 7.639], [3.628, 3.132, 5.606], [1.886, 6.863, 12.421], [0.163, 2.331, 11.099], [9.71, 9.5, 11.474], [5.425, 9.413, 15.302], [1.202, 9.896, 5.999], [1.726, 8.403, 5.519], [8.136, 4.422, 11.635], [1.096, 9.805, 7.603], [4.09, 7.516, 8.682], [7.354, 10.024, 5.52], [8.346, 2.896, 12.167], [2.37, 2.814, 10.222], [0.884, 2.728, 9.648], [10.402, 6.494, 5.786], [4.135, 9.358, 23.314], [9.392, 9.353, 23.326], [5.282, 0.605, 23.748], [2.859, 9.194, 19.569], [2.652, 6.065, 18.274], [0.356, 2.353, 21.929], [9.901, 4.113, 15.12], [5.608, 5.857, 21.929], [5.278, 4.107, 23.743], [2.244, 1.874, 17.716], [4.131, 5.854, 23.313], [8.138, 2.353, 21.743], [4.437, 0.149, 13.915], [1.473, 0.605, 22.211], [6.979, 3.966, 19.914], [2.806, 5.526, 16.396], [10.483, 2.059, 16.315], [7.791, 5.977, 18.919], [0.359, 9.354, 21.931], [8.133, 5.856, 21.742], [1.55, 0.638, 19.979], [9.404, 4.689, 19.259], [1.753, 4.444, 20.094], [1.468, 7.603, 22.207], [5.795, 3.663, 18.006], [3.251, 1.889, 19.501], [7.006, 7.578, 20.043], [2.842, 0.609, 23.686], [9.565, 3.795, 17.266], [0.035, 7.599, 23.741], [3.718, 5.566, 19.878], [5.278, 7.605, 23.744], [9.452, 7.185, 18.507], [9.93, 2.274, 18.733], [8.096, 0.605, 23.704], [5.267, 7.716, 18.057], [4.132, 2.354, 23.316], [4.135, 0.243, 19.809], [2.881, 5.851, 21.724], [4.342, 3.66, 19.54], [1.469, 4.103, 22.209], [2.887, 9.366, 21.726], [4.808, 1.833, 17.71], [5.613, 9.358, 21.934], [8.195, 2.381, 19.673], [7.17, 7.344, 17.279], [2.838, 4.106, 23.682], [9.39, 2.35, 23.326], [0.353, 5.852, 21.926], [1.765, 7.004, 15.524], [8.093, 7.605, 23.699], [6.723, 4.105, 22.225], [0.035, 4.102, 23.743], [6.233, 7.266, 12.317], [2.885, 2.352, 21.725], [0.59, 5.071, 17.308], [2.839, 7.607, 23.676], [7.961, 9.935, 16.083], [7.817, 9.388, 19.604], [3.051, 0.286, 15.551], [9.387, 5.851, 23.325], [7.216, 0.696, 20.165], [8.092, 4.104, 23.699], [8.142, 9.362, 21.743], [0.615, 5.904, 19.18], [0.039, 0.602, 23.746], [1.489, 7.541, 20.132], [6.727, 0.606, 22.228], [9.301, 9.99, 18.466], [5.612, 2.355, 21.935], [6.722, 7.606, 22.226], [3.758, 8.957, 17.64], [5.551, 5.713, 18.677], [2.206, 2.442, 12.358], [1.913, 4.437, 12.342], [2.839, 9.007, 13.817], [3.578, 2.247, 16.006], [0.536, 0.671, 17.929], [10.419, 6.129, 13.947], [4.395, 4.126, 16.545], [7.33, 2.136, 17.805], [3.572, 2.2, 13.842], [2.342, 8.955, 16.117], [7.68, 4.644, 17.293], [9.24, 8.554, 16.704], [8.888, 7.37, 15.1], [1.496, 9.384, 18.074], [4.22, 7.608, 19.842], [0.35, 9.571, 16.035], [6.282, 9.568, 18.3], [6.45, 7.456, 14.979], [4.459, 6.819, 16.239], [6.36, 0.413, 16.713], [5.465, 1.445, 15.204], [1.998, 3.702, 15.47]]}, "structure_after_r2SCAN": {"cell_angstrom": [10.5, 10.5, 29.0], "elements": "O O O Si O Si O Si O O O Si Si O Si O Si O O Si O O O Si Si O O O Si Si O Si O Si O Si O Si O Si O O Si O Si O O O O Si O O O O O O O O O O Si O Si O Si O O O O O Si O Hf Hf O Hf O O O O O O Hf O Hf Hf O Hf O Hf O O O O O Hf Hf Hf O O Hf O Hf O O O O Hf Hf O O O Hf O O O Hf O O Hf O O O Hf O O O O O O Hf O Hf O O O Hf O O Hf O O Hf O O Zr O O Zr Zr Pm O O O Zr O Zr O O O O O Pm O Zr O O", "tags": "11101001101000111110100100000011100101010110010010110101001111001000111022211212212212111122111211121212112121212212112221222121211121221212122111111111111111111111111", "positions_angstrom": [[2.57, 5.782, 9.966], [3.343, 0.547, 11.971], [4.596, 0.092, 9.771], [3.048, 6.274, 8.484], [5.727, 6.007, 9.99], [3.704, 4.766, 6.019], [3.866, 1.414, 7.529], [3.328, 10.169, 10.633], [0.547, 8.983, 12.176], [5.513, 8.206, 5.404], [9.144, 5.515, 12.254], [8.765, 9.824, 6.337], [5.03, 0.634, 8.346], [2.208, 0.648, 5.58], [2.083, 8.423, 12.345], [5.962, 9.811, 12.357], [5.661, 7.318, 9.027], [8.354, 8.608, 11.604], [8.446, 1.566, 9.877], [8.962, 6.721, 6.528], [4.151, 5.671, 12.102], [8.94, 5.704, 7.808], [10.147, 10.12, 5.492], [2.614, 5.62, 11.57], [7.987, 1.631, 8.323], [7.657, 6.452, 5.557], [0.04, 3.918, 8.965], [5.44, 9.821, 7.454], [5.764, 9.775, 5.848], [8.961, 4.293, 8.604], [3.132, 8.627, 11.097], [6.714, 8.673, 11.521], [0.474, 1.524, 8.584], [3.611, 1.467, 5.929], [2.461, 5.691, 5.416], [5.661, 5.88, 11.595], [8.666, 0.412, 7.526], [9.146, 1.797, 11.315], [1.766, 6.825, 7.663], [0.695, 10.479, 8.972], [6.324, 6.992, 7.601], [8.171, 4.438, 9.998], [0.593, 2.834, 14.882], [6.371, 1.542, 8.396], [6.106, 6.777, 5.996], [9.25, 0.408, 12.101], [8.414, 3.063, 7.674], [5.112, 5.533, 5.593], [1.981, 10.521, 9.899], [1.471, 6.856, 6.054], [6.328, 8.493, 9.934], [10.057, 9.708, 9.842], [4.819, 0.511, 5.252], [0.867, 1.97, 13.579], [8.879, 8.308, 6.933], [6.597, 4.694, 12.096], [3.632, 4.993, 7.639], [3.628, 3.132, 5.606], [1.781, 6.825, 12.317], [0.188, 2.277, 11.043], [9.697, 9.508, 11.428], [5.402, 9.399, 15.149], [1.202, 9.896, 5.999], [1.726, 8.403, 5.519], [8.154, 4.45, 11.641], [1.096, 9.805, 7.603], [4.09, 7.516, 8.682], [7.354, 10.024, 5.52], [8.4, 2.922, 12.158], [2.391, 2.823, 10.134], [0.891, 2.72, 9.602], [10.402, 6.494, 5.786], [4.075, 9.209, 22.975], [9.331, 9.204, 22.987], [5.221, 0.456, 23.409], [2.772, 9.037, 19.216], [2.637, 5.829, 17.814], [0.295, 2.204, 21.59], [9.87, 3.915, 14.819], [5.547, 5.708, 21.59], [5.217, 3.959, 23.404], [2.259, 1.772, 17.453], [4.071, 5.705, 22.974], [8.077, 2.204, 21.404], [4.521, 0.136, 13.747], [1.412, 0.456, 21.872], [6.944, 3.816, 19.615], [3.128, 5.553, 15.964], [10.485, 1.972, 16.122], [7.74, 5.886, 18.693], [0.298, 9.206, 21.592], [8.072, 5.708, 21.403], [1.509, 0.513, 19.658], [9.346, 4.596, 18.979], [1.682, 4.338, 19.728], [1.407, 7.455, 21.868], [5.805, 3.578, 17.73], [3.278, 1.764, 19.209], [6.878, 7.474, 19.741], [2.781, 0.461, 23.348], [9.444, 3.718, 16.971], [-0.026, 7.45, 23.402], [3.632, 5.469, 19.517], [5.217, 7.456, 23.405], [9.387, 7.221, 18.46], [9.937, 2.218, 18.517], [8.035, 0.456, 23.365], [5.269, 7.635, 17.752], [4.072, 2.205, 22.977], [4.076, 0.071, 19.472], [2.82, 5.702, 21.385], [4.306, 3.57, 19.243], [1.408, 3.954, 21.87], [2.826, 9.217, 21.387], [4.833, 1.742, 17.468], [5.552, 9.209, 21.595], [8.171, 2.225, 19.363], [7.245, 7.296, 17.093], [2.778, 3.957, 23.343], [9.329, 2.202, 22.987], [0.292, 5.703, 21.587], [1.873, 6.95, 15.227], [8.032, 7.456, 23.36], [6.663, 3.956, 21.886], [-0.026, 3.953, 23.404], [6.243, 7.261, 12.292], [2.825, 2.204, 21.386], [0.241, 5.199, 16.923], [2.778, 7.458, 23.337], [7.92, 9.588, 15.725], [7.793, 9.222, 19.26], [3.083, 0.273, 15.294], [9.326, 5.702, 22.986], [7.19, 0.535, 19.832], [8.031, 3.955, 23.36], [8.081, 9.214, 21.404], [0.537, 5.784, 18.817], [-0.022, 0.453, 23.407], [1.504, 7.354, 19.784], [6.667, 0.457, 21.889], [9.191, 10.012, 18.096], [5.551, 2.206, 21.596], [6.662, 7.457, 21.887], [3.626, 8.732, 17.304], [5.519, 5.617, 18.368], [2.279, 2.399, 12.243], [1.892, 4.401, 12.313], [2.87, 8.936, 13.638], [3.6, 2.197, 15.79], [0.518, 0.641, 17.717], [10.532, 5.918, 13.946], [4.517, 4.028, 16.201], [7.394, 2.07, 17.457], [3.687, 2.253, 13.649], [2.266, 8.951, 15.777], [7.613, 4.59, 17.024], [9.4, 8.457, 16.53], [9.068, 7.216, 14.985], [1.318, 9.221, 17.771], [4.158, 7.482, 19.487], [0.331, 9.576, 15.66], [6.221, 9.488, 17.992], [6.752, 7.639, 14.816], [4.744, 6.73, 15.881], [6.449, 0.311, 16.426], [5.548, 1.408, 14.99], [1.991, 3.675, 15.3]]}, "notes_on_the_results": {"known_limit": "Where our DFT code holds a lanthanide's 4f shell in the core, it uses pslibrary's PAW files with an added f projector. That projector was set by agreement with VASP, so a repeat in VASP isn't wholly independent. "}, "run_times": ["melt and quench of 2 cells with the learned potential PET-MAD, 64 runs (167 atoms): 2,367 to 5,759 s each on 4 vCPUs (AMD EPYC, Intel Xeon).", "r²SCAN relaxation in our DFT code, 127 runs (167 atoms): 127 to 958 s each on 16 vCPUs (AMD EPYC, Intel Xeon).", "HSE06 single point in our DFT code, 4 runs (167 atoms): 510 to 1,216 s each on 16 vCPUs (AMD EPYC, Intel Xeon)."]}